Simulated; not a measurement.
{"formula": "C6H7BrO4", "space_group": "P2_1", "property": "band gap under pressure", "method": {"name": "r²SCAN+rVV10, from cells of slightly less and more volume with the shape and atoms relaxed, at 0 K", "program": "dft", "known_error": "In our tests of r²SCAN on nine mostly stiff crystals without moments, the gap's dE/d ln V was on average 1.0 eV from the measured one and its dE/dP 7 meV per GPa, though a soft crystal's error per GPa can be many times that."}, "notes": ["Its molecules, chains or layers are only weakly bound to one another, so the modulus, and any slope per GPa, is rough.", "The remaining notes are on the crystal's structure and ground state.", "In a crystal of molecules, the gap in r²SCAN+rVV10 was typically 35 to 45% narrower than by G₀W₀ in our tests."], "caution": "Some of these results are doubtful; see the notes after them.", "values": {"gap_slope_with_pressure_meV_per_GPa": -32.1, "gap_slope_with_log_volume_eV": 0.34, "least_direct_gap_slope_with_log_volume_eV": -0.02, "hydrostatic_bulk_modulus_GPa": 10.5}, "structure": {"cell": {"a": 8.215, "b": 5.181, "c": 8.764, "beta": 101.58}, "sites": [["C", "2a", 0.0196, 0, 0.3117], ["C", "2a", 0.0293, 0.7758, 0.7272], ["C", "2a", 0.153, 0.2817, 0.0909], ["C", "2a", 0.2099, 0.824, 0.7281], ["C", "2a", 0.2577, 0.0922, 0.2032], ["C", "2a", 0.3812, 0.9436, 0.1332], ["H", "2a", 0.048, 0.3981, 0.3603], ["H", "2a", 0.2296, 0.8035, 0.6095], ["H", "2a", 0.2425, 1.0199, 0.7677], ["H", "2a", 0.2877, 0.6839, 0.8012], ["H", "2a", 0.3126, 0.8051, 0.0507], ["H", "2a", 0.4499, 0.0737, 0.0721], ["H", "2a", 0.4662, 0.8397, 0.2238], ["O", "2a", 0.007, 0.348, 0.1222], ["O", "2a", 0.0522, 0.3542, 0.6188], ["O", "2a", 0.1611, 0.9163, 0.2677], ["O", "2a", 0.1978, 0.3634, 0.9771], ["Br", "2a", 0.3841, 0.3224, 0.3736]], "relaxed_in": "r²SCAN+rVV10", "starting_structure": "a measured one from the Crystallography Open Database"}, "ground_state": {"method": "r²SCAN+rVV10", "program": "dft", "energy_above_hull_meV_per_atom": 237, "band_gap_eV": 4.2, "magnetic_order": "none"}, "notes_on_the_results": {"notes": ["With 2% less and more volume (steps of 0.02 in ln V), and the shape and atoms relaxed, the pressure changes by +0.23 and −0.19 GPa, which is a bulk modulus of 10.5 GPa. Each 1% of volume changes a by 0.37%, b by 0.29% and c by 0.35%, and the angles too.", "The r²SCAN+rVV10 gap changes by −7 meV when squeezed and by +7 meV when stretched, so dE/d ln V is 0.34 eV and dE/dP is −32.1 meV per GPa.", "The least direct gap changes by 0 meV when squeezed and by 0 meV when stretched, so its dE/d ln V is −0.02 eV and its dE/dP is 2.1 meV per GPa.", "A slope of under 1 eV in the volume is within the method's error, so even its sign is unsure.", "The remaining notes are on the crystal's structure and ground state.", "Its volume ends 6% smaller than in the measured structure from which it began. The calculation leaves out thermal and zero-point expansion.", "Another structure of this formula, a measured one (COD 7114917) in space group P-1, made of separate C₆H₇O₄Br molecules whose atoms are bonded differently, lies 7 meV per atom below the crystal."]}, "run_times": {"this_property": ["r²SCAN+rVV10 relaxation in a fixed cell, 9 runs (36 atoms, 120 k-points): from 11 s (1 step) to 96 s (9 steps) on 16 vCPUs, summing to 8.7 min.", "r²SCAN+rVV10 single point with band energies, 3 runs (36 atoms, 32 k-points, bands at 58 k-points): 9 to 49 s each on 16 vCPUs, summing to 67 s.", "Together these used 2.6 vCPU-hours."]}}